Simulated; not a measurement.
{"formula": "C17H14FNO3", "space_group": "P2_1", "property": "band gap", "method": {"name": "HSE06, without phonons or spin–orbit coupling, but for the values that name the coupling", "program": "dft", "known_error": "In our tests on crystals of molecules or rare-gas atoms, HSE06's gap was 2 to 4.6 eV narrower than our G₀W₀'s and 3.8 narrower than one measured band gap, though 0.3 above one edge of absorption."}, "notes": ["HSE06's band edges were sought on its k-mesh, at points where the ground state's bands lie at or near their edges, and where its own levels pointed to a narrower gap. So a place that symmetry doesn't fix is usually taken from those bands, and is only rough.", "Coordinates of k are in the reciprocal axes of the conventional cell."], "caution": "The crystal's structure or ground state is in some doubt; see the notes after the results.", "values": {"band_gap_eV": 5.06, "gap_type": "direct", "valence_top_at": "near k = (0.38, 0, −0.12)", "conduction_bottom_at": "near k = (0.38, 0, −0.12)", "least_direct_gap_eV": 5.06, "band_gap_with_spin_orbit_eV": 5.06}, "structure": {"cell": {"a": 6.475, "b": 10.086, "c": 10.738, "beta": 97.79}, "sites": [["C", "2a", 0.0447, 0, 0.1085], ["C", "2a", 0.0634, 0.917, 0.0074], ["C", "2a", 0.0581, 0.4265, 0.5623], ["C", "2a", 0.114, 0.3766, 0.0712], ["C", "2a", 0.1729, 0.6307, 0.7589], ["C", "2a", 0.1519, 0.542, 0.8688], ["C", "2a", 0.2698, 0.3064, 0.4498], ["C", "2a", 0.3287, 0.0941, 0.7445], ["C", "2a", 0.327, 0.5749, 0.6765], ["C", "2a", 0.3065, 0.6295, 0.3623], ["C", "2a", 0.31, 0.4204, 0.0504], ["C", "2a", 0.3291, 0.5033, 0.9492], ["C", "2a", 0.3785, 0.0074, 0.6526], ["C", "2a", 0.355, 0.7156, 0.2691], ["C", "2a", 0.3964, 0.4276, 0.5023], ["C", "2a", 0.4619, 0.1989, 0.7836], ["C", "2a", 0.4404, 0.5254, 0.4026], ["H", "2a", 0.0217, 0.6486, 0.7037], ["H", "2a", 0.1813, 0.0311, 0.1716], ["H", "2a", 0.2152, 0.8823, 0.99], ["H", "2a", 0.0988, 0.3107, 0.1489], ["H", "2a", 0.187, 0.0792, 0.7864], ["H", "2a", 0.1654, 0.6461, 0.4044], ["H", "2a", 0.2679, 0.2948, 0.3492], ["H", "2a", 0.2761, 0.9251, 0.6229], ["H", "2a", 0.25, 0.7965, 0.2391], ["H", "2a", 0.3214, 0.2148, 0.4978], ["H", "2a", 0.4237, 0.2663, 0.8557], ["H", "2a", 0.447, 0.3894, 0.1128], ["H", "2a", 0.4814, 0.5388, 0.9325], ["H", "2a", 0.4563, 0.8976, 0.4437], ["O", "2a", 0.0583, 0.3323, 0.474], ["O", "2a", 0.0946, 0.9568, 0.3917], ["O", "2a", 0.5073, 0.6109, 0.6887], ["N", "2a", 0.2577, 0.48, 0.5875], ["F", "2a", 0.2556, 0.7532, 0.8017]], "relaxed_in": "r²SCAN+rVV10", "starting_structure": "a measured one from the Crystallography Open Database"}, "ground_state": {"method": "r²SCAN+rVV10", "program": "dft", "energy_above_hull_meV_per_atom": 235, "band_gap_eV": 4.21, "magnetic_order": "none"}, "notes_on_the_results": {"notes": ["The conduction bands are as low at the zone-boundary point k = (0.5, 0, 0), to within 0.01 eV.", "Spin–orbit coupling doesn't change the gap in r²SCAN on this structure, and so is taken not to change HSE06's.", "The remaining notes are on the crystal's structure and ground state.", "The crystal's relaxation moved far from the starting structure.", "Its volume ends 7% smaller than in the measured structure from which it began. The calculation leaves out thermal and zero-point expansion."]}, "run_times": {"this_property": ["HSE06 single point with band energies (72 atoms, 12 k-points, bands at 7 k-points): 72 s on 32 vCPUs (Intel Xeon).", "r²SCAN single point, 2 runs (72 atoms): 17 s (16 k-points) and 32 s (60 k-points) on 16 vCPUs (Intel Xeon).", "r²SCAN single point with band energies, 2 runs (72 atoms, 16 k-points): 33 s (bands at 18 k-points) and 78 s (bands at 58 k-points) on 16 vCPUs (Intel Xeon).", "r²SCAN+SOC single point with band energies (72 atoms, 16 k-points, with a search for the band edges over many further k-points): 6.5 min on 16 vCPUs (Intel Xeon).", "Together these used 3.1 vCPU-hours.", "Of these, the runs added for a study of the band edges with spin–orbit coupling (methods run: r²SCAN, r²SCAN+SOC) used 2.4 vCPU-hours.", "A calculation may also rest on runs that weren't added for it."]}}